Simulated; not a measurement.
{"formula": "Ti5Si3", "space_group": "P6_3/mcm", "property": "dilute substitutional solute", "of": {"solute": "Sb"}, "method": {"name": "r²SCAN supercell, relaxed in a fixed cell and corrected for its strain", "program": "dft", "known_error": "In pure non-magnetic metals, plain r²SCAN missed 22 measured heats of solution by 0.13 eV on average and up to 0.5, 32 changes of volume by 0.6 Å³ and up to 3.8, with transition metals' the worst, and 18 bindings with a vacancy by 0.07 eV and up to 0.2, and all three heats at saturation were 0.3 to 0.7 eV too high; no compound was checked."}, "notes": ["One atom of Sb took the place of one of Si or Ti in a supercell of 96 atoms that repeats every 10.2 Å, and the atoms were relaxed in the fixed cell. Each of three unlike sites was calculated.", "No site between the atoms was calculated. Each relaxation kept its starting symmetry, so a lower form with less would have been missed. Zero-point motion and the entropy of vibrations are left out.", "An element's sites are numbered in the order in which the structure lists them."], "values": {"replaces": "Si", "heat_of_solution_from_its_element_eV": -1.21, "chemical_potential_of_the_replaced_atom_for_that_heat_from_its_element_eV": -2.13, "heat_of_solution_at_saturation_eV": 0.5, "change_of_volume_Å3_per_solute_atom": 8.8}, "structure": {"cell": {"a": 7.445, "c": 5.112}, "sites": [["Ti", "4d", "1/3", "2/3", 0], ["Ti", "6g", 0.2506, 0, 0.25], ["Si", "6g", 0.6081, 0, 0.25]], "relaxed_in": "r²SCAN", "starting_structure": "a measured one from the Crystallography Open Database"}, "ground_state": {"method": "r²SCAN", "program": "dft", "energy_above_hull_meV_per_atom": 0, "magnetic_order": "none"}, "notes_on_the_results": {"notes": ["Its heat of solution on Si is −1.21 eV, counted from rhombohedral Sb (space group R-3m), so dissolving it gives off heat. That is for the growth of the host that favours the solute most, with a chemical potential, counted from the element at 0 K, of −2.13 eV for Si, in equilibrium with solid Ti₂Si (structure by analogy). It would be 2.20 eV on Ti2 and 2.72 eV on Ti1, in the growth that favours each. At saturation the heat on Si is 0.50 eV, with chemical potentials, counted from the elements at 0 K, of −0.55 eV for Sb and −0.97 eV for Si, in equilibrium with solid Ti₅SiSb₂ from the Materials Project. The higher that is, the less dissolves.", "Relaxing moves the nearest atoms: 9 Ti by 0.09 Å outwards on average; 2 Si by 0.03 Å outwards on average. By the cell's stress and the host's bulk modulus, each atom of Sb would swell the crystal by 8.8 Å³, or 57% of a mean atom's volume. For the fixed cell's strain, 0.02 eV has been taken off its energy there. No moment was put on the solute."]}, "run_times": {"this_property": ["Choice of a supercell: 2 s on 16 vCPUs (Intel Xeon).", "r²SCAN single point, 9 runs: from 11 s (16 atoms, 900 k-points) to 9.1 min (96 atoms, 3×3×3 k-mesh, spin-polarised) on 16 vCPUs, summing to 30 min.", "r²SCAN relaxation in a fixed cell, 6 runs (96 atoms, 3×3×3 k-mesh): from 96 s (4 steps) to 2.6 min (5 steps) on 16 vCPUs, summing to 13 min.", "Together these used 11 vCPU-hours.", "Its runs, timed or not, include those on the perfect crystal, but not any shared ones behind its elements' energies and its competing phases."]}}